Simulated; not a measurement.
{"formula": "Ba2Mg15Ag2", "space_group": "R-3m", "property": "optical response and colour of a metal", "method": {"name": "r²SCAN", "program": "dft", "known_error": "In our tests on 21 metals, its reflectance near 633 nm missed the measured one by 4 percentage points in the median, but by 19 to 28 in copper, TiN and AuAl₂, and in an earlier test by 38 in VN."}, "notes": ["The spectrum is that of independent particles, without local fields or spin–orbit coupling. The free electrons' damping isn't calculated, but taken as 0.1 eV. The transitions between bands are smeared by 0.1 eV, and their lifetimes, which would smooth peaks and dips, are left out.", "A reflectance is a flat surface's at normal incidence, and the colour is that of its mirror reflection in daylight. They and ε are means over polarisations. The film is free-standing and has that mean ε, and the sunlight is AM1.5G. The sphere is far smaller than the wavelength, and a value for a range is a mean over photon energy.", "The lowest plasmon is taken as the first energy at which ε₁ rises through zero with an ε₂ under 2, or under 5 if that zero is sharp. The strongest peak of energy loss can lie far higher. Over 8 eV ε₁ often grazes zero, so the plasmon can be many eV wide, and another zero could have counted. Its energy hasn't been tested against measurement."], "values": {"unscreened_plasma_energy_of_free_electrons_eV": 3.64, "least_unscreened_plasma_energy_over_polarisations_eV": 3.1, "polarisation_of_plasmon_and_onset": "along c", "lowest_plasmon_eV": 9.55, "interband_onset_eV": null, "reflectance_percent": {"450 nm": 73, "550 nm": 76, "633 nm": 76, "650 nm": 75}, "permittivity_at_633_nm": {"ε1": -19, "ε2": 18}, "interband_ε2": {"0.5 eV": 113, "0.75 eV": 65, "1 eV": 39, "1.25 eV": 27, "1.5 eV": 27, "2 eV": 16, "3 eV": 5.9, "5 eV": 1.5}, "plasmonic_quality_−ε1/ε2_at_633_nm": 1.1, "colour_CIELAB": {"L*": 90, "a*": 0, "b*": 2, "C*": 2}, "sunlight_absorbed_by_an_opaque_piece_percent": 24, "daylight_through_a_10_nm_film_percent": 27, "width_of_hyperbolic_range_eV": 0.0, "absorption_of_a_small_sphere_in_water_um2_per_um3": {"400 to 700 nm": 15, "700 to 1350 nm": 3.7}, "mean_interband_ε2_from_800_to_2500_nm": 48}, "structure": {"cell": {"a": 10.488, "c": 15.335}, "sites": [["Ba", "6c", 0, 0, 0.3372], ["Mg", "9d", 0.5, 0, 0.5], ["Mg", "18f", 0.2857, 0, 0], ["Mg", "18h", 0.1632, 0.8368, 0.1793], ["Ag", "6c", 0, 0, 0.0966]], "relaxed_in": "r²SCAN", "starting_structure": "a calculated one from the Alexandria database"}, "ground_state": {"method": "r²SCAN", "program": "dft", "energy_above_hull_meV_per_atom": 63, "magnetic_order": "none"}, "notes_on_the_results": {"notes": ["The free electrons' plasma energy is 3.64 eV (3.1 across c and 4.5 along c). The plasmon is given for light polarised along c, where the crystal conducts best. With the transitions between bands, the lowest plasmon lies at 9.55 eV, where that polarisation's ε₁ rises through zero and ε₂, with the free electrons' part, is 0.31.", "For light polarised along c, the ε₂ of the transitions between bands is already over 1 at 0.3 eV, the lowest energy that is looked at, so no onset is given. A clear window, in which it stays under 1 just above the plasmon, is looked for only where the plasmon lies under 5 eV.", "At 633 nm, depending on the polarisation, it reflects 74% across c and 78% along c, a contrast of 4 points.", "The absorption of a small sphere of it in water has no strong, clear peak between 0.5 and 5 eV, but rises to 323 μm² per μm³ by 5 eV. The sphere's plasmon needs ε₁ near −3.5 and a small ε₂."]}, "run_times": {"this_property": ["r²SCAN single point with independent-particle optics (19 atoms, 175 k-points, 250 bands, k·p interpolation between the k-points): 47 s on 16 vCPUs (AMD EPYC)."]}}